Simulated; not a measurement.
{"series": "I on C's site in different crystals, at a charge of +3, as a scatterer of heat", "what_changes": "the host, in order of its own conductivity", "about": "These values are gathered from the members' own records, and the series may have further members that aren't given here. A pair of members is compared in the methods that have both. The methods disagree on it if two put it in opposite orders, each by more than any stated margin, and it's otherwise too close to tell if one is within that margin. Signs are counted likewise. A percentage is null where the mean size is within the margin. Agreement between methods doesn't show that they're right.", "quantities": [{"quantity": "the thermal resistivity that 1e20 defects per cm³ add at 300 K, in m K/kW", "methods_and_checks": ["Each value is from VASP's force constants in that method, our T-matrix for one defect, and phono3py's Boltzmann equation, with our own sum over the three lowest branches. HSE06 and PBEsol take part of their force constants from r²SCAN, so the three aren't independent. Scattering by free carriers is left out, and for dopants that give them the measured added resistivity is typically four times r²SCAN's. For other impurities r²SCAN's is typically off by a factor of 1.6, either way. Both missed our pass mark of 1.5. Defects nearly always lower the conductivity, so the tally of signs says little here."], "members": [{"member": "4H-SiC", "note": "It's at 2b (0.3333, 0.6667, 0.4381).", "r²SCAN": 5.4, "HSE06": 5.38, "PBEsol": 5.77}, {"member": "3C-SiC", "r²SCAN": 4.54, "HSE06": 4.55, "PBEsol": 4.91}], "agreement": {"all methods": {"on_each_member's_sign": {"agree": 2, "disagree": 0}, "on_each_pair's_order": {"agree": 1, "disagree": 0}}, "HSE06 against r²SCAN": {"on_each_member's_sign": {"agree": 2, "disagree": 0}, "on_each_pair's_order": {"agree": 1, "disagree": 0}, "mean_difference": -0.005, "mean_absolute_difference_as_percent_of_the_mean_size": 0.3, "mean_absolute_difference_in_changes_between_members_as_percent_of_their_mean_size": 3.5}, "PBEsol against r²SCAN": {"on_each_member's_sign": {"agree": 2, "disagree": 0}, "on_each_pair's_order": {"agree": 1, "disagree": 0}, "mean_difference": 0.37, "mean_absolute_difference_as_percent_of_the_mean_size": 7.4, "mean_absolute_difference_in_changes_between_members_as_percent_of_their_mean_size": 0.0}}}, {"quantity": "the fall in the conductivity, as a mean over directions, at 300 K with 1e20 defects per cm³, in per cent", "methods_and_checks": ["Each value is from VASP's force constants in that method, our T-matrix for one defect, and phono3py's Boltzmann equation, with our own sum over the three lowest branches. HSE06 and PBEsol take part of their force constants from r²SCAN, so the three aren't independent. Scattering by free carriers is left out, and for dopants that give them the measured added resistivity is typically four times r²SCAN's. For other impurities r²SCAN's is typically off by a factor of 1.6, either way. Both missed our pass mark of 1.5. Defects nearly always lower the conductivity, so the tally of signs says little here."], "members": [{"member": "4H-SiC", "note": "It's at 2b (0.3333, 0.6667, 0.4381).", "r²SCAN": 69.0, "HSE06": 71.0, "PBEsol": 70.5}, {"member": "3C-SiC", "r²SCAN": 68.4, "HSE06": 70.2, "PBEsol": 69.4}], "agreement": {"margin": 1.0, "all methods": {"on_each_member's_sign": {"agree": 2, "disagree": 0}, "on_each_pair's_order": {"agree": 0, "disagree": 0, "too_close_to_tell": 1}}, "HSE06 against r²SCAN": {"on_each_member's_sign": {"agree": 2, "disagree": 0}, "on_each_pair's_order": {"agree": 0, "disagree": 0, "too_close_to_tell": 1}, "mean_difference": 1.9, "mean_absolute_difference_as_percent_of_the_mean_size": 2.8, "mean_absolute_difference_in_changes_between_members_as_percent_of_their_mean_size": null}, "PBEsol against r²SCAN": {"on_each_member's_sign": {"agree": 2, "disagree": 0}, "on_each_pair's_order": {"agree": 0, "disagree": 0, "too_close_to_tell": 1}, "mean_difference": 1.25, "mean_absolute_difference_as_percent_of_the_mean_size": 1.8, "mean_absolute_difference_in_changes_between_members_as_percent_of_their_mean_size": null}}}, {"quantity": "the guest's mean stiffness against being moved alone, as a change in per cent from that of the atom that it replaces", "methods_and_checks": ["Each value is from VASP's force constants in that method, our T-matrix for one defect, and phono3py's Boltzmann equation, with our own sum over the three lowest branches. HSE06 and PBEsol take part of their force constants from r²SCAN, so the three aren't independent. Scattering by free carriers is left out, and for dopants that give them the measured added resistivity is typically four times r²SCAN's. For other impurities r²SCAN's is typically off by a factor of 1.6, either way. Both missed our pass mark of 1.5."], "members": [{"member": "4H-SiC", "note": "It's at 2b (0.3333, 0.6667, 0.4381).", "r²SCAN": -19.0, "HSE06": -21.0, "PBEsol": -22.0}, {"member": "3C-SiC", "r²SCAN": -18.0, "HSE06": -20.0, "PBEsol": -22.0}], "agreement": {"margin": 2.0, "all methods": {"on_each_member's_sign": {"agree": 2, "disagree": 0}, "on_each_pair's_order": {"agree": 0, "disagree": 0, "too_close_to_tell": 1}}, "HSE06 against r²SCAN": {"on_each_member's_sign": {"agree": 2, "disagree": 0}, "on_each_pair's_order": {"agree": 0, "disagree": 0, "too_close_to_tell": 1}, "mean_difference": -2.0, "mean_absolute_difference_as_percent_of_the_mean_size": 10.8, "mean_absolute_difference_in_changes_between_members_as_percent_of_their_mean_size": null}, "PBEsol against r²SCAN": {"on_each_member's_sign": {"agree": 2, "disagree": 0}, "on_each_pair's_order": {"agree": 0, "disagree": 0, "too_close_to_tell": 1}, "mean_difference": -3.5, "mean_absolute_difference_as_percent_of_the_mean_size": 18.9, "mean_absolute_difference_in_changes_between_members_as_percent_of_their_mean_size": null}}}]}